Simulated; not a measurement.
{"formula": "ZnO", "space_group": "P6_3mc", "property": "an insulator's optical gap, which is its quasiparticle gap less the exciton's binding", "method": {"name": "G₀W₀ with the Wannier–Mott model, starting from the crystal as relaxed in r²SCAN", "program": "dft", "as_run": ["Optical gap by G₀W₀, with the Wannier–Mott model in place of the Bethe–Salpeter equation, in the DFT code, from r²SCAN's states on its structure from r²SCAN. Spin–orbit coupling, phonons and the ions' screening are left out. G₀W₀'s gap includes the effect of the self-energy's off-diagonal terms."], "by_quantity": ["optical gap: G₀W₀ and the Wannier–Mott model, for the lowest exciton, which may be dark or indirect; with the binding by the Wannier–Mott model"], "in_general": "The lowest singlet exciton's binding energy is taken off G₀W₀'s gap from r²SCAN. Spin–orbit coupling, phonons and the ions' screening are left out. The result missed 45 measured optical gaps above 3 eV by 0.4 eV on average, against HSE06's 0.8. It averaged 0.3 eV too low above 5 eV. Those tests extrapolated the basis, where this calculation takes the DFT code's correction for it, and their errors needn't hold where compact d or f levels form a band edge. None of these tests had the self-energy's off-diagonal terms. The DFT code calculates the quasiparticle levels and solves the equation. Our own scripts extrapolate both in k-points, apply the DFT code's correction for the incomplete basis and the effect of its off-diagonal terms, subtract the binding from the gap, and use the Wannier–Mott formula for an exciton that is too wide.", "caveats": ["No parameter was fitted to measurement, but r²SCAN is G₀W₀'s usual start here because it came nearest to measured gaps in tests, which may have included this crystal."]}, "caution": "Some of these results are doubtful; see the notes after them.", "structure": {"cell": {"a": 3.236, "c": 5.21}, "sites": [["Zn", "2b", "1/3", "2/3", 0], ["O", "2b", "1/3", "2/3", 0.3798]], "relaxed_in": "r²SCAN", "starting_structure": "a measured one from the Crystallography Open Database"}, "values": {"optical_gap_by_G₀W₀_and_the_Wannier–Mott_model_in_eV": "3.04 (with the binding by the Wannier–Mott model)", "energy_of_the_lowest_direct_exciton_by_G₀W₀_and_the_Wannier–Mott_model_in_eV": 3.04, "excess_of_the_least_direct_gap_over_the_band_gap_by_G₀W₀_before_the_exciton_in_eV": 0, "binding_energy_of_the_exciton_that_the_optical_gap_counts_in_eV": "0.1 (by the Wannier–Mott model)", "band_gap_by_G₀W₀_before_the_exciton_in_eV": 3.14, "is_found_to_have_a_dark_or_weak_lowest_exciton_with_no_bright_line_within_0.4_eV_(counted_as_no_if_its_brightness_isn't_calculated)": false}, "notes_on_the_results": {"notes": ["Optical gap by G₀W₀, with the Wannier–Mott model in place of the Bethe–Salpeter equation, in the DFT code, from r²SCAN's states on its structure from r²SCAN. Spin–orbit coupling, phonons and the ions' screening are left out. G₀W₀'s gap includes the effect of the self-energy's off-diagonal terms.", "Band gap by G₀W₀: 3.14 eV, direct, at Γ. The band gap includes +0.67 eV from the DFT code's correction for its incomplete basis, and −0.12 eV from the self-energy's off-diagonal terms, which let the bands mix. The exciton's binding energy is calculated without either.", "The bands' curvature at r²SCAN's least direct gap suggests an exciton with a radius of 16 Å, too wide for the equation's k-meshes, so the equation wasn't tried. The Wannier–Mott model stands in, with r²SCAN's masses and an electronic permittivity of 4.37 by perturbation theory. It gives a binding energy of 0.10 eV. The exciton's brightness isn't calculated.", "Optical gap: 3.04 eV, with a numerical error of about 0.28 eV. That error's share from the basis isn't measured for this crystal, but is taken as 40% of G₀W₀'s correction for it, and at least 0.25 eV.", "Where r²SCAN mixes Zn's filled 3d levels into the valence top, the off-diagonal terms can undo part of that and raise the top, though no second code has checked by how much. Any remark on the bands' order is for the states before they mix.", "The compact d levels of Zn converge very slowly with the basis in GW, so where they form a band edge, the gap rests on the DFT code's correction for that basis, and may be off by a few tenths of an eV. But its accuracy isn't established for Zn, where the error may be larger.", "The self-energy's off-diagonal terms, which G₀W₀ usually leaves out, are included here. They change its band gap by −0.12 eV, and that figure may be off by an amount that isn't measured for this crystal."], "on_the_method": {"caveats": ["The bands' curvature at r²SCAN's least direct gap suggests an exciton with a radius of 16 Å, too wide for the equation's k-meshes, so the equation wasn't tried. The Wannier–Mott model stands in, with r²SCAN's masses and an electronic permittivity of 4.37 by perturbation theory. It gives a binding energy of 0.10 eV.", "The compact d levels of Zn converge very slowly with the basis in GW, so where they form a band edge, the gap rests on the DFT code's correction for that basis, and may be off by a few tenths of an eV. But its accuracy isn't established for Zn, where the error may be larger.", "The self-energy's off-diagonal terms, which G₀W₀ usually leaves out, are included here. They change its band gap by −0.12 eV, and that figure may be off by an amount that isn't measured for this crystal."], "uncertainty_of_the_calculation": {"optical gap": "0.28 eV"}}}, "run_times": {"this_calculation": ["G₀W₀@r²SCAN quasiparticle energies with their ground state, 2 runs (4 atoms, 125 bands, 100 eV screening cutoff): 2.9 min (196 k-points) and 10 min (384 k-points) on 4 vCPUs (Intel Xeon).", "G₀W₀@r²SCAN quasiparticle energies without the basis correction, with their ground state (4 atoms, 384 k-points, 125 bands, 100 eV screening cutoff): 41 s on 4 vCPUs (Intel Xeon).", "G₀W₀@r²SCAN quasiparticle energies with the basis correction, with their ground state (4 atoms, 384 k-points, 93 bands, 100 eV screening cutoff): 47 s on 4 vCPUs (Intel Xeon).", "G₀W₀@r²SCAN quasiparticle energies with the basis correction and off-diagonal terms, with their ground state (4 atoms, 384 k-points, 93 bands, 100 eV screening cutoff): 2.3 min on 4 vCPUs (Intel Xeon).", "r²SCAN single point with band energies, 2 runs (4 atoms): 5 s (245 k-points, bands at 61 k-points) and 6 s (1,008 k-points, bands at 53 k-points) on 4 vCPUs (Intel Xeon).", "r²SCAN DFPT permittivity and Born charges with their ground state (4 atoms, 1,152 k-points, 1,152-point k-mesh for the field's response in a reduced basis, 5,808-point k-mesh for the sum of the electric susceptibility): 2.4 min on 4 vCPUs (Intel Xeon).", "Together these used 78 vCPU-minutes."]}}